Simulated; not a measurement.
{"formula": "TbCrO4", "space_group": "I4_1/amd", "property": "surface energy and work function", "of": {"face": "(1 1 0)", "termination": "2 O, with TbCr at 0.96 Å beneath it as cut", "pattern": "1 of 2 that end so"}, "method": {"name": "r²SCAN on a slab", "program": "our DFT code", "known_error": "In our r²SCAN tests on four faces of Fe and Ni, work functions were 0.25 to 1.0 eV too low, and Fe's mean surface energy matched measurement; other magnets' are untested."}, "notes": ["The slab was started in the crystal's magnetic order, and no other was tried at the face.", "The surface stress is rough: in our test on one face of a metal, it went from 0.8 to 1.9 N/m with the mesh and the thickness.", "The moments are sizes, for each element's outermost atoms, however deep those lie. Each is within a sphere whose radius is about 0.4 of its atom's shortest bond, so a change in that bond at the face changes the value by that alone.", "The cut breaks 12.6 Tb–O (2.32 Å) bonds per nm², for the two new faces together.", "The slab's atoms weren't shaken in DFT, so any distortion that orders the orbitals at the face may have been missed. In our tests with a U on six faces whose ions have a choice of orbitals, shaking lowered two surface energies, by 12 and 23%.", "The slab is bare and stoichiometric. A learned potential (PET-OMat) chose its cut and starting positions, from which r²SCAN relaxed it. A reconstruction may have been missed, and no other thickness was tried.", "The remaining notes are on the crystal's structure and ground state.", "Tb is calculated as trivalent, with its 4f electrons held in the core, so their moment and levels are left out. Its PAW file is pslibrary's, regenerated with an added f projector that was set by agreement with VASP.", "Without a U, r²SCAN can turn an insulating oxide or halide with moments into a metal.", "r²SCAN can give a metal moments that are too large, or that the real one lacks, and can choose the wrong order."], "caution": "Some of these results are doubtful; see the notes after them.", "values": {"surface_energy_J_per_m2": 0.81, "work_function_eV": 4.98, "tensile_surface_stress_averaged_over_directions_N_per_m": 1.4, "outer_atoms_move_out_from_slab_middle_A": {"O": 0.05}, "moment_within_spheres_of_topmost_atoms_μB": {"Cr": 0.39}, "their_moment_within_spheres_in_the_crystal_μB": {"Cr": 0.77}}, "structure": {"origin_choice": 2, "cell": {"a": 7.136, "c": 6.251}, "sites": [["Tb", "4a", 0, 0.75, 0.125], ["Cr", "4b", 0, 0.25, 0.375], ["O", "16h", 0, 0.0682, 0.201]], "relaxed_in": "r²SCAN", "starting_structure": "a measured one from the Crystallography Open Database", "slab": {"atoms": 48, "thickness_A": 20.0, "surface_cell": {"a": 5.98, "b": 5.98, "gamma": 63.1}}}, "ground_state": {"method": "r²SCAN", "program": "our DFT code", "energy_above_hull_meV_per_atom": 0, "magnetic_order_without_4f_moments": "ferromagnetic", "kind_of_order_is_decided_in_this_method": false}, "notes_on_the_results": {"notes": ["In r²SCAN+U (U = 1 eV on Cr) the crystal has a gap of 0.39 eV. Here it's relaxed and cut without the U, which our slabs keep only for closed shells, or for magnets with a clear gap. The slab's d or f electrons may still have settled in other orbitals than the crystal's, which isn't checked directly.", "Another cut of this face gives 0.81 J/m².", "The remaining notes are on the crystal's structure and ground state.", "The magnetic order is undecided, since the lowest states are too close to rank with confidence.", "A distortion to a lower symmetry strains the crystal by up to 1.0% and shifts atoms by up to 0.07 Å, which is averaged out in the structure that is given."]}, "run_times": {"this_property": ["The learned potential PET-OMat, first guess at the structure, which DFT may not use (24 atoms): 7 s on 4 vCPUs (AMD EPYC).", "The learned potential PET-OMat, screening and relaxations of candidate slabs, 4 runs: from 1.9 min (at most 96 atoms, 1 face) to 9.9 min (at most 96 atoms, 9 faces) on 16 vCPUs (AMD EPYC), summing to 25 min.", "Our DFT code, r²SCAN relaxation in a fixed cell, 4 runs (spin-polarised, cell with vacuum): from 2.7 min (48 atoms, 49 k-points, 10 steps) to 7.4 min (72 atoms, 28 k-points, 9 steps) on 16 vCPUs (AMD EPYC), summing to 19 min.", "Our DFT code, r²SCAN single point, 7 runs (spin-polarised): from 84 s (24 atoms, 700 k-points) to 5.3 min (72 atoms, 50 k-points, cell with vacuum) on 16 vCPUs (AMD EPYC), summing to 19 min.", "Together these used 17 vCPU-hours.", "These runs were for 4 cuts of its faces together."]}}